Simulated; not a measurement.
{"formula": "LaAuIn", "space_group": "P-62m", "property": "phonon-limited electrical resistivity", "method": {"name": "Harmonic phonons and their coupling to the electrons by linear response in r²SCAN, without spin–orbit coupling, and then the Boltzmann equation, whose result our own script scales to the converged plasma energy", "program": "dft", "known_error": "In our tests it gave 0.35 to 1.6 times the measured resistivities of 37 compounds, and typically 0.85 times."}, "notes": ["The mesh of phonons stands for a supercell 13 Å wide. The electrons' smearing of 0.4 eV, with which the phonons were calculated, can hide a weak charge-density wave. For the sums over the Fermi surface, the phonons and their coupling were interpolated onto a much denser mesh.", "The resistivity that is given without an axis is the inverse of the conductivity's mean over directions, the mean free path is a mean too, and the plasma energy a root mean square.", "Spin–orbit coupling is left out, which may matter with Au.", "In our tests on 20 superconductors, λ in r²SCAN was typically 1.5 times the value inferred from experiment."], "caution": "Some of these results are doubtful; see the notes after them.", "structure": {"cell": {"a": 7.835, "c": 4.305}, "sites": [["La", "3f", 0.4143, 0, 0], ["Au", "1a", 0, 0, 0], ["Au", "2d", "1/3", "2/3", 0.5], ["In", "3g", 0.7546, 0, 0.5]], "relaxed_in": "r²SCAN", "starting_structure": "a measured one from the Crystallography Open Database"}, "values": {"resistivity_300K_microohm_cm": 46, "resistivity_by_axis_300K_microohm_cm": {"a": 66, "c": 29}, "resistivity_rise_300K_percent_per_K": 0.34, "resistivity_77K_microohm_cm": 10, "resistivity_of_8nm_wire_along_best_of_three_axes_300K_microohm_cm": 37, "current_weighted_mean_free_path_300K_nm": 6.9, "drude_lifetime_300K_fs": 14, "electronic_thermal_conductivity_by_wiedemann_franz_300K_W_per_m_K": 16, "plasma_energy_eV": 2.8, "plasma_energy_by_axis_eV": {"a": 2.1, "c": 3.7}, "root_mean_square_fermi_speed_1e6_m_per_s": 0.42, "states_of_both_spins_at_fermi_level_per_eV_per_atom": 0.43, "electron_phonon_coupling_lambda": 0.27, "transport_electron_phonon_coupling": 0.31, "phonon_energy_below_which_half_of_the_transport_coupling_lies_meV": 8.9, "phonon_energy_below_which_half_of_the_resistivity_at_77K_lies_meV": 8.4}, "ground_state": {"method": "r²SCAN", "program": "dft", "energy_above_hull_meV_per_atom": 0, "magnetic_order": "none"}, "notes_on_the_results": {"notes": ["In μΩ cm, the resistivity is 1207 times the transport coupling, λ_tr, over the square of the plasma energy in eV, times 0.99 for how fully 300 K excites the phonons, and times 0.99 for the rest: the current favours the states that scatter least, and the bands change within kT of the Fermi level. The rise with temperature and the value at 77 K are by Ziman's formula, which at 77 K lay 10 to 80% above the full Boltzmann equation in our tests.", "The wire is a square one along c, the best of three directions at right angles, whose walls scatter every electron diffusely. Wires in other directions may differ: in our two tests on cubic metals, they gave up to 7% more in NiAl, and about twice as much in ReO₃.", "The mean free path isn't scaled to the converged plasma energy, and its convergence with the mesh for the Fermi surface wasn't checked. With an eighth of the points on the mesh for the Fermi surface, the resistivity comes out within 1%, and the wire's differs by under 1%. The full mesh's density of states is within 3% of the converged one. The phonons' own mesh wasn't refined. At q = (0, 0, 0.5) and q = (0.5, 0, 0.5) in the reciprocal axes of the cell that is given, where a distortion would double the primitive cell, the phonons are merely interpolated, so an instability there could be missed.", "The remaining notes are on the crystal's structure and ground state.", "Learned potentials relaxed some other structures of this formula and put them higher, and DFT didn't calculate them, so one may still be lower."]}, "run_times": {"this_property": ["r²SCAN single point, 2 runs (9 atoms): 11 s (54 k-points) and 26 s (588 k-points) on 4 vCPUs (AMD EPYC).", "r²SCAN relaxation (9 atoms, 225 k-points, 4 steps): 21 s on 4 vCPUs (AMD EPYC).", "r²SCAN DFPT electron–phonon coupling with its ground state, Boltzmann resistivity and Eliashberg equations (9 atoms, 324 k-points, 12-point q-mesh, 6,144-point fine k- and q-mesh): 7.5 min on 60 vCPUs (Intel Xeon).", "Together these used 7.6 vCPU-hours."]}}